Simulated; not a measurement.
{"formula": "MgCdS2", "space_group": "P-4m2", "property": "effective masses", "method": {"name": "r²SCAN without spin–orbit coupling or phonons, as the bare bands' conductivity masses, averaged over each edge's carriers at 300 K", "program": "The DFT code and BoltzTraP2 26.3.1", "known_error": "In our tests against HSE06 with spin–orbit coupling, r²SCAN's mean masses were 8% off for the electrons of 12 semiconductors and 13% off for the holes of nine, which were mostly too light."}, "notes": ["A carrier's mass is the harmonic mean over directions.", "The distance to the next band is the least at one k-point, among the states within 0.1 eV of the edge.", "Spin–orbit coupling splits a degenerate valence top, and can make the holes' density-of-states mass lighter.", "The remaining notes are on the crystal's structure and ground state.", "The gap in r²SCAN is typically 20 to 30% too narrow, by our tests."], "structure": {"cell": {"a": 4.084, "c": 11.513}, "sites": [["Mg", "2g", 0, 0.5, 0.1194], ["Cd", "2g", 0, 0.5, 0.6309], ["S", "1a", 0, 0, 0], ["S", "1d", 0, 0, 0.5], ["S", "2f", 0.5, 0.5, 0.2376]], "relaxed_in": "r²SCAN", "starting_structure": "a calculated one from the Alexandria database"}, "values": {"electron_mass_mₑ": 0.25, "electron_masses_by_direction_mₑ": {"in the ab plane": 0.25, "along c": 0.27}, "electron_density_of_states_mass_mₑ": 0.24, "effective_density_of_conduction_states_at_300_K_per_cm3": 3e+18, "conduction_bottom_at": "Γ", "distance_to_the_next_conduction_band_eV": 1.44, "hole_mass_mₑ": 1.3, "hole_masses_by_direction_mₑ": {"in the ab plane": 0.98, "along c": 3.7}, "hole_density_of_states_mass_mₑ": 2.9, "effective_density_of_valence_states_at_300_K_per_cm3": 1.2e+20, "valence_top_at": "Γ", "distance_to_the_next_valence_band_eV": 0.0}, "ground_state": {"method": "r²SCAN", "program": "dft", "energy_above_hull_meV_per_atom": 19, "magnetic_order": "none"}, "notes_on_the_results": {"notes": ["Two bands meet at the valence top."]}, "run_times": {"this_property": ["r²SCAN single point with band energies, 3 runs (8 atoms, 50 k-points): from 12 s (bands at 40 k-points) to 23 s (bands at 115 k-points) on 4 vCPUs (AMD EPYC), summing to 52 s.", "r²SCAN single point with band energies, 3 runs (8 atoms, 50 k-points): from 13 s (bands at 249 k-points) to 17 s (bands at 320 k-points) on 16 vCPUs (AMD EPYC), summing to 44 s.", "BoltzTraP2, band interpolation and Boltzmann transport (8 atoms, 4 bands, 517 irreducible k-points): 16 s on 4 vCPUs (AMD EPYC).", "Together these used 16 vCPU-minutes."]}}